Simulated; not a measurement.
{"formula": "BaAu2GeSeS3", "space_group": "P1", "property": "dielectric response", "method": {"name": "r²SCAN perturbation theory for the field, and r²SCAN+rVV10 finite displacements for the vibrations, at 0 K", "program": "dft", "known_error": "In our tests against measurements, in r²SCAN, electronic permittivities over 5, in transition metals' compounds, were typically 16% too high (12 crystals), and static ones under 20 in those compounds were 13% off (10, mostly measured at room temperature)."}, "notes": ["In our tests on crystals that have gaps under 1.5 eV and no Pb or Bi, the electronic permittivity was up to 40% off.", "The indices and the reflectance, at normal incidence, hold well below the gap and above the vibrations, and the polarisability is by Clausius and Mossotti's relation. A single permittivity is a mean over directions, and the single index and the reflectance follow from the mean electronic permittivity. The principal indices are listed lowest first, and the birefringence is their spread.", "Tensors have x along a and y in the plane of a and b, and a Born tensor is that of the atom at its site's listed position, with a row for each direction of the field. An element's sites are numbered in the structure's order.", "The listed frequencies are harmonic, at Γ and transverse, with each degenerate set given once. Stability away from Γ wasn't calculated.", "The static permittivity is for a cell that keeps its shape, so it leaves out any part from a piezoelectric strain.", "The values leave out spin–orbit coupling."], "caution": "Some of these results are doubtful; see the notes after them.", "structure": {"cell": {"a": 6.446, "b": 6.433, "c": 6.47, "alpha": 77.91, "beta": 59.81, "gamma": 61.16}, "sites": [["Ba", "1a", 0, 0, 0], ["Au", "1a", 0.4932, 0.3255, 0.6812], ["Au", "1a", 0.5015, 0.6955, 0.3339], ["Ge", "1a", 0.9923, 0.502, 0.512], ["Se", "1a", 0.3791, 0.4968, 0.1607], ["S", "1a", 0.0283, 0.5038, 0.8389], ["S", "1a", 0.6373, 0.8373, 0.5223], ["S", "1a", 0.9596, 0.1734, 0.5017]], "relaxed_in": "r²SCAN+rVV10", "starting_structure": "a calculated one from the Open Quantum Materials Database"}, "values": {"static_permittivity": 12.0, "electronic_permittivity": 6.52, "ionic_permittivity": 5.48, "refractive_index": 2.55, "principal_refractive_indices": [2.425, 2.518, 2.706], "birefringence": 0.281, "reflectance_below_the_gap": 0.191, "electronic_polarisability_Å3_per_formula_unit": 31.4, "static_permittivity_tensor": [[13.1, 0.5, 0.1], [0.5, 11.0, 2.1], [0.1, 2.1, 11.9]], "electronic_permittivity_tensor": [[7.32, 0.05, 0.06], [0.05, 6.04, 0.22], [0.06, 0.22, 6.19]], "born_charges_e": [{"site": "Ba", "mean": 2.91, "tensor": [[2.27, -0.02, -0.01], [-0.03, 3.29, -0.17], [-0.04, -0.17, 3.18]]}, {"site": "Au1", "mean": 0.44, "tensor": [[0.67, -0.08, -0.03], [-0.17, 0.31, 0.28], [-0.15, 0.31, 0.32]]}, {"site": "Au2", "mean": 0.38, "tensor": [[0.64, 0.08, 0.15], [0.12, 0.28, 0.3], [0.24, 0.31, 0.23]]}, {"site": "Ge", "mean": 2.7, "tensor": [[3.48, -0.05, -0.01], [-0.08, 2.28, -0.5], [-0.08, -0.54, 2.33]]}, {"site": "Se", "mean": -1.42, "tensor": [[-1.55, 0.16, 0.47], [0.27, -1.3, 0.03], [0.02, 0.03, -1.41]]}, {"site": "S1", "mean": -1.67, "tensor": [[-1.81, -0.12, -0.57], [-0.2, -1.33, 0.04], [-0.05, 0.07, -1.87]]}, {"site": "S2", "mean": -1.64, "tensor": [[-1.88, 0.6, 0.18], [0.16, -1.68, 0.01], [0.23, 0, -1.35]]}, {"site": "S3", "mean": -1.7, "tensor": [[-1.82, -0.57, -0.17], [-0.06, -1.84, 0.01], [-0.17, -0.03, -1.43]]}], "infrared_active_frequencies_cm-1": [34, 38, 52, 66, 73, 82, 86, 114, 123, 145, 159, 173, 200, 209, 255, 304, 315, 322, 347, 365, 371], "permittivity_that_each_adds": [1.32, 1.46, 0.04, 0.33, 0.08, 0.39, 0.0, 0.27, 0.22, 0.06, 0.14, 0.11, 0.32, 0.03, 0.11, 0.02, 0.13, 0.09, 0.07, 0.19, 0.1], "other_optical_frequencies_cm-1": [], "highest_polar_longitudinal_frequency_cm-1": 382}, "ground_state": {"method": "r²SCAN+rVV10", "program": "dft", "energy_above_hull_meV_per_atom": 32, "magnetic_order": "none"}, "notes_on_the_results": {"notes": ["The least direct gap is only 1.06 eV in r²SCAN+rVV10, whose gaps are usually too narrow, so the electronic permittivity and the figures that grow with it may be too large. In our tests r²SCAN's ε∞ was 7% above measurement in GaAs, but 29% in Cu₂O, whose band edge has d states.", "Of the 5.48 that the ions add to the mean permittivity, 1.46 comes from the vibration at 38 cm⁻¹ (kinetic energy 56% Ba and 27% Au) and 1.32 from that at 34 cm⁻¹ (56% Ba and 24% Au). The polar vibrations' mean frequency, weighted by what each adds and taken over inverse squares, is 48 cm⁻¹.", "The lowest optical vibration's kinetic energy is 56% Ba and 24% Au, and the highest one's 68% S and 32% Ge.", "The remaining notes are on the crystal's structure and ground state.", "At its size, the gap in r²SCAN+rVV10 is typically 20 to 40% too narrow, by our tests, and can be under half the real one."]}, "run_times": {"this_property": ["r²SCAN+rVV10 finite-difference Γ-point phonons with their ground state (8 atoms, 5×5×5 k-mesh): 3.3 min on 16 vCPUs (AMD EPYC).", "r²SCAN DFPT permittivity and Born charges with their ground state (8 atoms, 5×5×5 k-mesh, further k-points of its own for the field's response): 58 s on 16 vCPUs (AMD EPYC).", "Together these used 69 vCPU-minutes."]}}